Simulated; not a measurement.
{"material": "amorphous SiO₂/largely crystalline HfO₂ with an oxide layer of 75% Lu and 25% Rb", "family": "dipole layers between amorphous silica and largely crystalline hafnia", "design": {"dopant": "Rb", "codopant": "Lu", "share": 75}, "added_cations_1e14_per_cm2": {"Lu": 5.44, "Rb": 1.81}, "method": "Learned potentials made this structure. NEP89 quenched the two films, and PET-MAD relaxed them, and then, with every mass set to 25 u, melted the middle of the stack at 5000 K, held it at 3200 K for 4.5 ps, cooled it to 1400 K in 9 ps and then to 100 K, and relaxed it. r²SCAN at 500 eV (PAW, Γ point, dipole correction) then relaxed it for up to 12 steps, towards 0.12 eV/Å. Atoms tagged 0 stayed where the potentials put them, and those tagged 2 moved as one body. The undoped stacks' and crystalline oxides' values were calculated beforehand in the DFT code, with the same PAW files. A threshold shift is the vacuum step of a blank, which is the same stack with a layer of HfO₂, less this stack's.", "check_against_measurements": "This method missed its check: for six elements, differences between mean shifts were 0.32 V off, where 0.25 was allowed and predicting no change gives 0.44. That supports a large change's direction, and not its size. The other quantities are unchecked. No measured shift was compared for Lu. No measured shift was compared for Rb.", "limits": "There is no silicon channel, gate metal or fixed charge, and the layer was put at the interface by hand. The potentials have no explicit long-range electrostatics. PET-MAD's energies favour large dipoles more than r²SCAN's do, so it probably exaggerates differences between layers. The slab's free faces can set its gap. The melt's height is fixed by an assumed volume for each oxide, which the added thickness mostly repeats.", "note": "This is one small glass. Its step scatters from glass to glass by 0.6 to 1.2 V, depending on the layer, so only the mean of many is a prediction. A state's shares are as the DFT code divides it among the atoms, and another division would give other shares.", "zero_of_the_shifts": "The blank only adds HfO₂ to HfO₂, which should shift nothing, yet its vacuum step lies 0.26 ± 0.05 V from that of the stack with no layer, for an unknown cause. So the zero of these shifts is unsure by about that much, and those from the blank were mostly more negative than the measured ones.", "threshold_shift_of_all_cells_V": {"mean": -0.663, "standard_error": 0.092, "cells": 127, "mean_from_the_stack_with_no_layer": -0.401}, "r2SCAN": {"vacuum_step_hafnia_less_silica_eV": 0.013, "slab_gap_eV": 3.485, "highest_filled_state_shares": {"O": 0.94, "Si": 0.05, "Hf": 0.0, "Lu": 0.0, "Rb": 0.01}, "lowest_empty_state_shares": {"O": 0.64, "Si": 0.3, "Hf": 0.01, "Lu": 0.03, "Rb": 0.02}, "threshold_shift_V": -1.715, "largest_force_left_eV_per_angstrom": 0.666, "dopants": {"Lu": {"effective_coordination_number": 5.26, "oxygen_bond_angstrom": 2.196, "share_of_its_oxygens_on_Si": 0.29, "share_of_its_oxygens_on_Hf": 0.71}, "Rb": {"effective_coordination_number": 7.6, "oxygen_bond_angstrom": 2.964, "share_of_its_oxygens_on_Si": 0.88, "share_of_its_oxygens_on_Hf": 0.12}}, "Si_O_Si_bridges": 43, "oxygens_on_one_Si": 10, "O_O_bonds": 0}, "structure_from_the_learned_potentials": {"cell_angstrom": [10.5, 10.5, 29.0], "elements": "O O O O O Si Si Si Si O Si Si O O O O O O O O Si Si O O Si Si O O O O Si O O Si Si O O Si O O Si Si Si Si O Si O O O O O O Si Si O O O Si O O O O O Si O O O O O Si O O Hf O Hf Hf Hf Hf O O O O O O O O O O O Hf O O O O O O O O O O O O O O Hf Hf Hf O O O O O Hf Hf Hf O O O O O Hf Hf Hf Hf Hf Hf O Hf O Hf Hf O O O O O Hf Hf O O Hf O O O Lu O Rb O O O O O Rb Lu O Lu O Lu Lu Lu O O", "tags": "011010011110010011100101011000111100001111111011100001110000000000111001221111211121211221222121121212211212212121211212122122221122111121222112111111111111111111", "positions_angstrom": [[1.5, 6.109, 8.596], [2.455, 4.102, 12.496], [0.002, 8.601, 12.566], [9.453, 1.032, 5.269], [1.208, 6.248, 11.964], [4.208, 8.184, 6.274], [9.647, 2.476, 6.064], [9.206, 9.468, 13.155], [1.127, 7.843, 11.675], [4.591, 9.961, 11.206], [8.032, 5.048, 9.416], [3.072, 6.487, 8.463], [7.533, 4.379, 7.965], [7.211, 2.738, 14.381], [8.498, 3.562, 5.65], [2.8, 2.696, 7.588], [2.376, 1.583, 9.887], [0.657, 4.043, 10.623], [0.834, 6.438, 15.069], [9.347, 2.106, 7.627], [7.524, 4.675, 6.379], [9.784, 3.55, 11.393], [7.769, 8.031, 7.708], [5.726, 7.842, 17.948], [6.704, 9.218, 7.738], [0.115, 6.879, 8.946], [5.3, 4.77, 12.257], [3.265, 4.152, 5.504], [8.193, 6.123, 5.994], [9.105, 8.671, 5.468], [1.952, 4.963, 11.2], [3.116, 5.606, 10.156], [9.195, 0.544, 9.742], [5.951, 6.027, 11.523], [9.963, 10.041, 5.78], [0.976, 9.902, 5.261], [5.645, 8.907, 6.553], [2.952, 1.328, 8.453], [6.647, 1.016, 10.473], [8.515, 3.887, 10.425], [6.725, 7.708, 13.765], [4.343, 8.513, 11.954], [8.231, 0.836, 10.99], [5.142, 6.702, 19.031], [9.309, 6.047, 9.444], [2.338, 2.895, 6.032], [8.292, 10.044, 11.918], [4.916, 7.252, 11.122], [5.266, 8.454, 13.346], [3.351, 7.867, 7.627], [0.69, 3.065, 5.899], [9.98, 10.101, 7.403], [4.397, 5.188, 6.142], [5.385, 0.045, 9.893], [5.972, 9.212, 9.18], [7.05, 6.676, 12.543], [5.934, 4.643, 5.939], [2.359, 10.478, 5.876], [3.961, 5.355, 7.71], [3.424, 9.337, 5.454], [2.252, 0.192, 7.508], [2.692, 1.472, 5.281], [4.458, 0.77, 8.716], [8.807, 7.499, 6.601], [10.143, 7.243, 7.464], [4.354, 6.725, 5.527], [0.6, 7.95, 10.1], [9.152, 1.997, 11.774], [6.697, 5.684, 10.09], [9.003, 0.622, 8.184], [7.481, 0.161, 7.754], [2.663, 8.445, 11.995], [3.867, 5.126, 23.31], [5.017, 3.375, 23.735], [9.72, 8.807, 19.867], [0.998, 4.618, 14.38], [0.991, 7.822, 16.456], [2.97, 0.672, 16.343], [10.267, 3.385, 23.739], [0.814, 1.355, 17.784], [0.949, 7.176, 20.182], [3.403, 10.175, 18.588], [2.575, 3.383, 23.686], [6.37, 1.421, 17.912], [5.338, 5.126, 21.921], [6.76, 3.416, 20.094], [2.068, 6.954, 17.942], [5.337, 8.628, 21.919], [10.264, 10.384, 23.734], [1.279, 5.298, 19.251], [7.822, 10.382, 23.684], [7.864, 8.632, 21.727], [5.338, 1.629, 21.916], [0.833, 2.751, 15.168], [2.573, 10.38, 23.681], [4.479, 5.386, 18.409], [4.783, 10.419, 16.366], [2.617, 1.635, 21.726], [8.987, 1.66, 16.299], [2.615, 8.633, 21.722], [9.768, 0.139, 14.063], [5.014, 10.378, 23.731], [5.012, 6.876, 23.734], [9.496, 8.173, 16.329], [5.609, 9.963, 18.212], [1.203, 10.384, 22.208], [2.096, 1.517, 19.33], [7.866, 5.13, 21.729], [10.263, 6.881, 23.735], [3.322, 2.156, 17.786], [7.821, 6.885, 23.684], [9.897, 5.239, 19.144], [6.456, 3.379, 22.209], [7.589, 1.632, 19.508], [1.206, 3.385, 22.21], [7.383, 9.603, 17.12], [8.548, 7.593, 18.944], [7.867, 1.634, 21.728], [3.839, 1.778, 14.853], [7.824, 3.382, 23.686], [7.709, 7.607, 17.105], [3.865, 8.628, 23.307], [9.116, 8.631, 23.312], [7.925, 4.975, 19.409], [6.452, 6.878, 22.21], [9.119, 5.131, 23.313], [2.571, 6.883, 23.677], [3.87, 1.628, 23.31], [8.771, 3.049, 18.581], [10.225, 3.11, 17.113], [6.454, 10.38, 22.209], [0.087, 8.633, 21.922], [7.467, 5.52, 17.493], [9.416, 4.293, 15.61], [1.276, 10.285, 20.165], [1.393, 4.326, 17.491], [9.119, 1.634, 23.313], [2.384, 8.549, 19.437], [0.089, 1.637, 21.923], [2.616, 5.128, 21.724], [1.201, 6.882, 22.206], [1.475, 3.328, 20.004], [1.795, 9.582, 15.905], [0.087, 5.132, 21.92], [9.56, 10.319, 17.086], [6.363, 10.456, 20.029], [4.901, 3.462, 9.684], [6.424, 6.394, 20.0], [4.026, 7.558, 19.809], [8.027, 8.649, 13.913], [6.753, 6.869, 15.169], [0.465, 8.918, 18.274], [1.889, 0.914, 12.352], [4.236, 3.713, 13.827], [9.989, 4.027, 12.924], [9.276, 2.239, 14.261], [5.385, 3.806, 15.848], [5.993, 1.709, 15.828], [3.575, 4.182, 17.017], [7.306, 4.724, 15.487], [9.025, 0.074, 19.248], [2.918, 4.699, 15.033]]}, "structure_after_r2SCAN": {"cell_angstrom": [10.5, 10.5, 29.0], "elements": "O O O O O Si Si Si Si O Si Si O O O O O O O O Si Si O O Si Si O O O O Si O O Si Si O O Si O O Si Si Si Si O Si O O O O O O Si Si O O O Si O O O O O Si O O O O O Si O O Hf O Hf Hf Hf Hf O O O O O O O O O O O Hf O O O O O O O O O O O O O O Hf Hf Hf O O O O O Hf Hf Hf O O O O O Hf Hf Hf Hf Hf Hf O Hf O Hf Hf O O O O O Hf Hf O O Hf O O O Lu O Rb O O O O O Rb Lu O Lu O Lu Lu Lu O O", "tags": "011010011110010011100101011000111100001111111011100001110000000000111001221111211121211221222121121212211212212121211212122122221122111121222112111111111111111111", "positions_angstrom": [[1.5, 6.109, 8.596], [2.715, 4.009, 11.954], [-0.091, 8.667, 12.581], [9.453, 1.032, 5.269], [1.298, 6.319, 11.889], [4.208, 8.184, 6.274], [9.647, 2.476, 6.064], [9.106, 9.561, 13.153], [1.058, 7.912, 11.67], [4.572, 10.091, 11.175], [7.983, 5.13, 9.389], [3.072, 6.487, 8.463], [7.533, 4.379, 7.965], [7.104, 2.837, 14.134], [8.498, 3.562, 5.65], [2.8, 2.696, 7.588], [2.329, 1.594, 9.85], [0.574, 4.204, 10.554], [0.664, 6.748, 14.753], [9.347, 2.106, 7.627], [7.524, 4.675, 6.379], [9.746, 3.711, 11.39], [7.769, 8.031, 7.708], [5.34, 7.964, 17.36], [6.704, 9.218, 7.738], [0.11, 6.889, 8.947], [5.392, 5.027, 12.162], [3.265, 4.152, 5.504], [8.193, 6.123, 5.994], [9.105, 8.671, 5.468], [1.97, 5.053, 11.041], [3.168, 5.772, 10.059], [9.227, 0.592, 9.734], [5.914, 6.263, 11.319], [9.963, 10.041, 5.78], [0.976, 9.902, 5.261], [5.645, 8.907, 6.553], [2.952, 1.328, 8.453], [6.672, 1.092, 10.419], [8.41, 4.033, 10.493], [6.604, 7.834, 13.538], [4.226, 8.639, 11.859], [8.252, 0.956, 10.955], [4.708, 7.08, 18.618], [9.27, 6.103, 9.424], [2.338, 2.895, 6.032], [8.316, 10.174, 11.873], [4.81, 7.431, 10.961], [5.113, 8.521, 13.251], [3.351, 7.867, 7.627], [0.69, 3.065, 5.899], [9.98, 10.101, 7.403], [4.397, 5.188, 6.142], [5.411, 0.098, 9.878], [5.99, 9.246, 9.188], [7.041, 7.018, 12.21], [5.934, 4.643, 5.939], [2.359, 10.478, 5.876], [3.961, 5.355, 7.71], [3.424, 9.337, 5.454], [2.252, 0.192, 7.508], [2.692, 1.472, 5.281], [4.458, 0.77, 8.716], [8.807, 7.499, 6.601], [10.143, 7.243, 7.464], [4.354, 6.725, 5.527], [0.523, 7.985, 10.095], [9.177, 2.119, 11.719], [6.609, 5.835, 9.892], [9.003, 0.622, 8.184], [7.481, 0.161, 7.754], [2.562, 8.601, 11.93], [3.379, 5.454, 22.866], [4.529, 3.703, 23.291], [9.241, 9.081, 19.476], [0.751, 4.83, 14.657], [0.678, 8.21, 16.067], [2.393, 1.232, 15.872], [9.779, 3.713, 23.295], [0.495, 1.656, 17.535], [0.542, 7.451, 19.737], [2.96, 10.62, 18.345], [2.087, 3.711, 23.242], [5.94, 1.612, 17.492], [4.849, 5.454, 21.477], [6.256, 3.743, 19.624], [1.754, 7.387, 17.539], [4.848, 8.956, 21.474], [9.775, 10.712, 23.29], [1.061, 5.678, 18.764], [7.333, 10.71, 23.24], [7.375, 8.96, 21.283], [4.85, 1.958, 21.472], [0.86, 2.675, 15.006], [2.084, 10.708, 23.237], [3.83, 5.755, 18.314], [4.21, 10.727, 16.072], [2.128, 1.963, 21.282], [8.696, 2.063, 16.273], [2.126, 8.962, 21.278], [9.542, 0.213, 14.166], [4.526, 10.706, 23.287], [4.524, 7.204, 23.29], [9.168, 8.362, 16.009], [5.103, 10.132, 17.796], [0.714, 10.713, 21.764], [1.837, 1.795, 19.005], [7.377, 5.459, 21.285], [9.775, 7.209, 23.291], [2.976, 2.542, 17.393], [7.332, 7.213, 23.24], [9.674, 5.397, 18.439], [5.967, 3.707, 21.765], [7.07, 1.887, 19.114], [0.717, 3.713, 21.766], [6.984, 9.775, 16.743], [8.187, 7.696, 18.621], [7.379, 1.962, 21.284], [3.633, 2.026, 14.358], [7.336, 3.71, 23.242], [7.371, 7.78, 16.766], [3.376, 8.956, 22.863], [8.627, 8.959, 22.868], [7.611, 5.271, 19.086], [5.963, 7.206, 21.766], [8.63, 5.459, 22.869], [2.082, 7.211, 23.233], [3.382, 1.956, 22.866], [8.466, 3.313, 18.606], [9.934, 3.42, 17.244], [5.965, 10.708, 21.765], [-0.402, 8.962, 21.478], [7.112, 5.671, 17.183], [9.332, 4.441, 15.5], [0.805, 10.626, 19.758], [1.185, 4.704, 16.951], [8.63, 1.962, 22.869], [1.943, 8.964, 19.042], [-0.4, 1.965, 21.478], [2.128, 5.456, 21.28], [0.712, 7.21, 21.762], [1.057, 3.669, 19.468], [1.408, 10.0, 15.582], [-0.402, 5.46, 21.476], [9.17, 10.584, 16.723], [5.856, 10.738, 19.618], [4.829, 3.485, 9.782], [5.974, 6.743, 19.581], [3.794, 8.268, 19.201], [7.818, 8.835, 13.814], [6.619, 6.884, 14.85], [0.034, 9.235, 17.909], [1.882, 1.047, 12.269], [4.093, 3.968, 13.531], [9.985, 4.154, 12.921], [9.216, 2.382, 14.215], [5.21, 3.968, 15.571], [5.636, 1.812, 15.418], [3.478, 4.491, 16.735], [7.168, 4.784, 15.217], [8.524, 0.312, 18.866], [2.745, 4.931, 14.751]]}, "run_times": ["melt and quench of 2 cells with the learned potential PET-MAD, 64 runs (162 atoms): 2,003 to 5,338 s each on 4 vCPUs (AMD EPYC, Intel Xeon).", "r²SCAN relaxation, 128 runs (162 atoms): 145 to 901 s each on 16 vCPUs (AMD EPYC, Intel Xeon).", "HSE06 single point, 4 runs (162 atoms): 586 to 920 s each on 16 vCPUs (AMD EPYC, Intel Xeon)."]}